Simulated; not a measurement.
{"formula": "AlHf4S8", "space_group": "F-43m", "property": "electric field gradients and quadrupole couplings", "method": {"name": "r²SCAN", "program": "dft", "known_error": "In our tests on 74 crystals, 83 quadrupole couplings of various elements lay typically 10% from the measured ones, and within 25% four times in five, though small ones can be far off."}, "notes": ["The gradients are for atoms at rest. Vzz is the tensor's principal value of largest size. A coupling is the size of eQVzz/h, for the isotope's tabulated quadrupole moment Q (Stone, IAEA, INDC(NDS)-0833, 2021). A site's number counts its element's sites in the structure's order.", "Spin–orbit coupling is left out, which can move the gradients at and beside Hf. In our tests it moved some heavy elements' by next to nothing, and Bi's in Bi₂Se₃ by over half."], "caution": "Some of these results are doubtful; see the notes after them.", "structure": {"cell": {"a": 10.278}, "sites": [["Al", "4a", 0, 0, 0], ["Hf", "16e", 0.3865, 0.3865, 0.3865], ["S", "16e", 0.1284, 0.1284, 0.1284], ["S", "16e", 0.6286, 0.6286, 0.6286]], "relaxed_in": "r²SCAN", "starting_structure": "a guess, made by putting other elements into a structure that a learned potential had relaxed, and scaling its cell"}, "values": {"sites": {"Al": {"Vzz_1e21_V_per_m2": 0.0}, "Hf": {"Vzz_1e21_V_per_m2": 2.04, "asymmetry": 0.0, "isotope": "177Hf", "quadrupole_coupling_size_MHz": 166, "highest_NQR_line_MHz": 35.6}, "S1": {"Vzz_1e21_V_per_m2": 6.06, "asymmetry": 0.0, "Vzz_axis": "along ⟨111⟩ (towards a neighbouring Al)", "isotope": "33S", "quadrupole_coupling_size_MHz": 10.2, "highest_NQR_line_MHz": 5.08}, "S2": {"Vzz_1e21_V_per_m2": -0.82, "asymmetry": 0.0, "Vzz_axis": "along ⟨111⟩", "isotope": "33S", "quadrupole_coupling_size_MHz": 1.37, "highest_NQR_line_MHz": 0.687}}}, "ground_state": {"method": "r²SCAN", "program": "dft", "energy_above_hull_meV_per_atom": 34, "magnetic_order": "none"}, "notes_on_the_results": {"notes": ["By Löwdin's projections, S1's p orbital along the axis of Vzz holds 1.49 electrons, and the two across it 1.64 each on average; S2's p orbital along the axis of Vzz holds 1.54 electrons, and the two across it 1.51 each on average. These counts move charge from anions to cations, so they compare only between sites with like neighbours, and to about 0.03 electron. In our tests an imbalance of under 0.2 electron followed the gradient poorly.", "At Hf, a coarser mesh of k-points may change the gradient by up to a quarter, or by 0.04 × 10²¹ V/m² where it is small."]}, "run_times": {"this_property": ["r²SCAN single point with electric field gradients, 2 runs (13 atoms): 20 s (7×7×7 k-mesh) and 29 s (9×9×9 k-mesh) on 4 vCPUs (AMD EPYC).", "r²SCAN single point (13 atoms, 7×7×7 k-mesh): 24 s on 4 vCPUs (AMD EPYC).", "Together these used 4.9 vCPU-minutes."]}}